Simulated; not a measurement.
{"formula": "Y3Fe6Co2Ni", "space_group": "R-3m", "property": "magnetocrystalline anisotropy and orbital moments", "method": {"name": "r²SCAN with spin–orbit coupling, in the projected form, by second variation, summed by tetrahedra, without the spins' canting", "program": "dft", "known_error": "On 20 ferromagnetic metals in our tests, given their measured structures and orders, it had the measured easy direction for 16 and the anisotropy constant within a factor of two for 10, but another order can reverse its sign. r²SCAN has no unique form for spins that can tilt. On 60 random magnets with small cells, in the DFT code but with smearing, older PAW data and coarser k-meshes, the spin–orbit part in its multicollinear form, which we trust less, differed from the projected form's by a median of 21%, and had the other sign for 6."}, "notes": ["The anisotropy field is 2K/M, the magnetic hardness is √(K/μ₀M²), and the bound on the energy product is for a coercivity as large as that field.", "The anisotropy is for 0 K, and includes the dipolar energy. We haven't tested the orbital moments against measurements.", "An element's sites are numbered as they come in the structure.", "The remaining notes are on the crystal's structure and ground state.", "r²SCAN puts the magnetic metals Cr, Fe and Co too low in energy beside many of their compounds, so one that has been made can seem unstable, most of all where that element is among its competing phases.", "r²SCAN can give a metal moments that are too large, or that the real one lacks, and can choose the wrong order."], "values": {"anisotropy_constant_MJ_per_m3": 0.5, "anisotropy_energy_meV_per_magnetic_atom": 0.065, "easy_axis": "c", "direction_is_clear_of_the_k_point_error": true, "anisotropy_field_T": 1.1, "magnetic_hardness_parameter": 0.72, "bound_on_the_energy_product_kJ_per_m3": 241, "spin_magnetisation_T": 1.1, "orbital_moments_μB": {"spins along c": {"Y1": -0.03, "Y2": -0.007, "Fe": 0.05, "Co": 0.103, "Ni": 0.052}, "spins along a": {"Y1": -0.01, "Y2": -0.01, "Fe": 0.05, "Co": 0.072, "Ni": 0.057}}}, "structure": {"cell": {"a": 5.132, "c": 24.481}, "sites": [["Y", "3a", 0, 0, 0], ["Y", "6c", 0, 0, 0.1419], ["Fe", "18h", 0.1668, 0.8332, 0.253], ["Co", "6c", 0, 0, 0.3317], ["Ni", "3b", 0, 0, 0.5]], "relaxed_in": "r²SCAN", "starting_structure": "a calculated one from the Open Quantum Materials Database"}, "ground_state": {"method": "r²SCAN", "program": "dft", "energy_above_hull_meV_per_atom": 83, "magnetic_order": "ferromagnetic"}, "notes_on_the_results": {"notes": ["Spin–orbit coupling is added to the collinear state by second variation. In r²SCAN the spin moments within atomic spheres are Y1 −0.34, Y2 −0.41, Fe 2.79, Co 1.89, Ni 0.71 μB. The magnetic atoms are taken to be those of Fe, Co and Ni.", "The easy axis is c. Spins at right angles to it, along a, cost 0.065 meV per magnetic atom more, so K = 0.50 MJ/m³, to within about 0.02 from the k-points and how they are summed.", "In meV per magnetic atom, the energy along a less that along c is made of +0.081 from spin–orbit coupling in second variation with smearing, −0.005 from removing the smearing and −0.011 from the dipolar fields between the atoms (without a sample's shape). Half the change in each element's spin–orbit energy is Y +0.028, Fe +0.031, Co +0.048, Ni −0.025. That splits what two elements cause together equally between them, and would add up to the first part if second order were exact.", "Orbital moments are means over a site's atoms, projected on orthogonalised (Löwdin) atomic orbitals, in second variation, and positive where parallel to the atom's spin.", "The dipolar part is summed over the spin density of the run without spin–orbit coupling. It leaves out each atom's field on itself, taking an atom to be all the points that lie nearest to it. With touching spheres as the atoms, it would be −0.009 meV per magnetic atom, in place of −0.011.", "In its projected form, r²SCAN sees the spin density only along the direction that is being tested, so a tilt of the spins away from that direction has no exchange field. Symmetry lets the spins cant when they lie along some of these directions. The projected form leaves out the energy of that canting, which can exceed the whole anisotropy, and reverse its sign.", "The finest k-mesh has 2,048 points. The directions' energies are summed on it by tetrahedra, which have no smearing but converge more slowly with the k-mesh. The density, the spin and orbital moments and the elements' shares have a Gaussian smearing of 0.1 eV. The PAW data and the cutoff, of 561 eV, are the defaults of the DFT code."]}, "run_times": {"this_property": ["r²SCAN single point (12 atoms, 256 k-points, spin-polarised): 34 s on 4 vCPUs (Intel Xeon).", "NumPy and SciPy, dipolar sum over the spin density: 7 s on 4 vCPUs (Intel Xeon).", "r²SCAN single point with force-theorem magnetic anisotropy, continued from the converged state (12 atoms, 256 k-points, 2,048-point k-mesh for the non-self-consistent bands, spin-polarised): 6.3 min on 4 vCPUs (Intel Xeon).", "Together these used 28 vCPU-minutes."]}}